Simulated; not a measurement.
{"title": "Selective deposition: binding and first reactions of SiMe₂Cl₂ [dichlorodimethylsilane] on methylated amorphous SiO₂ (a model of SiOCH), with 2.8 Si–CH₃ and 1.4 OH per nm²", "notation": "A star marks what is bound to the surface. Me is methyl.", "series": [{"series": "Selective deposition: SiMe₂Cl₂ [dichlorodimethylsilane] on each surface", "what_changes": "the surface"}, {"series": "Selective deposition: each inhibitor on methylated amorphous SiO₂ (a model of SiOCH), with 2.8 Si–CH₃ and 1.4 OH per nm²", "what_changes": "the inhibitor"}], "method": {"slab": "The slab was cut from a glass that the learned potential PET-MAD-S 1.6 quenched from the melt, and that r²SCAN+rVV10 relaxed to zero stress. Its lower part is held, and the cut bonds there are capped with H or OH. That potential chose which silanols to condense, and CH₃ then took the place of four of the six OH that were left. One OH lies in the open, and the other is sheltered, on a Si that also bears a CH₃. r²SCAN+rVV10 relaxed that, and found none of a learned potential's annealed forms lower. For this record DFT relaxed all but the 34 held atoms of the slab's 109 (Si₂₉C₄H₂₀O₅₆), in a periodic cell of 12.05 by 12.04 Å at 91° (1.45 nm²) that is 30 Å high.", "dft": "Plane-wave PAW DFT, with a cutoff of 540 eV (around which the plane waves fade out), the Γ point alone, Gaussian smearing of 0.01 eV and a dipole correction. Each gas is one molecule in a box, at the same cutoff. Structures were converged on r²SCAN+rVV10's own forces, to 0.03 eV/Å unless a doubt says otherwise, by our optimiser, in which a learned potential only chooses the next point. Each energy is then a single point with a search for lower electronic states, magnetic ones included. The values in HSE06-D3(BJ), optB88-vdW, rev-vdW-DF2 and ωB97M-V are such single points on r²SCAN+rVV10's structures, and not those methods' own minima or saddles.", "search_for_poses": "Poses of the whole molecule were proposed by the learned potential PET-MAD-S 1.6.0 and another learned potential, from 240 starts and by brief heating. DFT relaxed 6 of the lowest. The bound state is the lowest that stayed whole, of those and of the reactions' own starts, and a lower one may exist.", "search_for_reactions": "The sorts of reaction were chosen by rule, from the molecule's groups and the face's sites. Each was searched with the potential PET-MAD (PET-MAD-S 1.6, learned from r²SCAN without spin), with D3(BJ) added, from many docked starts at a few sites of each kind and from the lowest poses, by climbing from half-made bonds and by driving them. A second search with a learned potential proposed further paths. DFT followed the likeliest paths of the likeliest sorts, going by their tops and by how firmly their products are held. A product is its own path's, and a lower one may lie at another site. A saddle has a negative curvature in DFT, and was followed down on both sides. No barrier was searched for between the gas, the bound state and a path's own start. A lower path, or another reaction altogether, may exist.", "warnings": "The optimiser's points go through the program's interface for dynamics, which can warn of a trajectory's energy whenever the search jumps to an unrelated structure. A real change of electronic state at a given structure shows against its single point, and is then listed as a doubt.", "states": "All of these are r²SCAN+rVV10's, unless a key names another method. An atom's number is its place in the cell, and a bonded neighbour is any atom within about 1.3 times the sum of the covalent radii, which at a saddle can be a mere contact. Energies count from the surface before the step, with any arriving gas far away. An imaginary wavenumber is from DFT's curvature along a direction that the optimiser's model gave, so its size is a lower limit. A slab's gap and edges are those of the whole thin slab at its k-points, surface states and underside included, so they aren't the material's own. Where a molecule has no bound empty level, its LUMO is a state of its box. The dipole is the whole cell's, and is positive where its positive end is on top. Lists of vibrations hold the other atoms still, and so can give a smaller imaginary one. Positions are those of the molecule and the atoms that hold it, with the vacuum along +z."}, "known_errors": ["This method's transition states missed our check against measurements: r²SCAN+rVV10 put 18 of 19, mostly of small molecules on silicon and metals, lower against the gas than experiments do, and was off by 0.38 eV on average (76% of their mean size, or 3.7 decades in a rate at 250 °C), and rev-vdW-DF2 by 0.30 eV (59%). A second check judged r²SCAN+rVV10's mean errors by pass marks that we fixed beforehand. Its measurements are mostly of small molecules, and its desorptions mostly of weakly bound ones, near 200 K. The 55 free-energy barriers to desorption from metals were 22% off, mostly too high, which passes, but is no better than guessing one value for all (rev-vdW-DF2 was 30% off, mostly too low, and misses). Without Au and Ag r²SCAN+rVV10's error is 32%, which would miss. The 31 on bare oxides and graphite were 18% off, which passes (rev-vdW-DF2 was 29% off, and misses). The 20 prefactors of desorption were 1.5 decades off, mostly too high, which only just passes, but is no better than guessing one value for all. The 16 free-energy barriers to a first reaction on metals were 26% off, mostly too low, which misses (rev-vdW-DF2 was 26% off, mostly too low, and misses). The 14 free-energy barriers to a layer's decomposition on metals were 51% off, mostly too high, which misses, and is no better than guessing one value for all (rev-vdW-DF2 was 50% off, and misses). The worst was four times too high, in a perfect layer that left its fragments no free site, and 3 more layers gave no value. The 10 chances that a precursor reacts at a collision were 4.2 decades off, too high in 8, which misses, and is no better than guessing one value for all (rev-vdW-DF2 was 4.0 decades off, too high in 8, and misses). About half of those references are our estimates from the dose that saturates a face, whereas the calculation is for its best site. The 12 chances that H₂ or CH₄ reacts at a collision with a metal were 1.6 decades off, too high in 12, which passes (rev-vdW-DF2 was 1.0 decades off, too high in 10, and passes). The 43 full layers' densities were 27% off, which misses. On metals the outcome was right for 42 of 43 molecules that react on heating, and 18 of 27 that leave whole, which misses. Another 5 of its slowest cases hadn't ended. No rate was checked for a precursor of Mo, Ru or Hf, on a native oxide, or for any precursor on a layer.", "In r²SCAN+rVV10, 39 bound states moved by 0.02 eV on average (1% of the binding), and by 0.2 eV at most. The tops of 34 fastest reactions moved by 0.11 eV (11% of the barrier): four were lower by 0.1 to 0.5 eV, and three were higher, the worst by 0.8 and 1.2 eV. Once a slower reaction's top fell by 0.5 eV, which made it the fastest. Both searches share their potentials and their rules for sites, so they can miss the same path.", "Outside the rates, energies are electronic ones, extrapolated to no smearing, with no zero-point, thermal or entropy terms and no spin–orbit coupling. They hold for this slab and coverage, and the slab's size wasn't varied for this case.", "The face is one ideal slab, without steps, defects or impurities other than any that its description names, and it carries one such molecule in each cell.", "These are calculated steps on ideal slabs, and no forecast of whether or where a film grows, even where the methods agree. A rule that we built on such steps called 22 of 50 published cases of selective deposition rightly (44%), where always saying “no selectivity” gets 25.", "The SiOCH slab may not be in its lowest form. "], "doubts": ["This is one patch of 1.5 nm² of one glass, whose sites differ from each other and from other patches'. It has strained small rings, and hollows about 5 Å deep. Its methyls are all on top, where a real low-k film also has them inside, and often pores."], "binding": {"value": {"quantity": "adsorption energy, which is negative where it binds. With its sign turned it's the barrier to desorption, if none lies in the way of adsorption", "eV": {"r²SCAN+rVV10": -0.59, "HSE06-D3(BJ)": -0.71, "optB88-vdW": -0.77, "rev-vdW-DF2": -0.57, "ωB97M-V": -0.64}, "agreement": "The slab's 5 methods with dispersion agree on the sign, and span 0.20 eV, or 34% of r²SCAN+rVV10's value."}, "relaxed_poses_above_the_lowest_in_r²SCAN+rVV10_eV": "0.00, 0.00, 0.02, 0.02, 0.10, 0.12. These are the relaxations' own energies, before any search for a lower magnetic state.", "held_by": "1 hydrogen bond between its Cl and the face's H", "shortest_distances_Å": {"its Cl to the face's H": 2.49}, "states": {"the surface alone": {"bonded_neighbours_Å": {"O106": "H107 0.96, Si71 1.62", "H107": "O106 0.96"}, "bader_charges_e": {"O106": -1.43, "H107": 0.61}, "gap_eV": {"r²SCAN+rVV10": 6.29, "HSE06-D3(BJ)": 7.33}, "band_edges_from_the_vacuum_eV": {"r²SCAN+rVV10": {"highest_filled": -7.73, "lowest_empty": -1.43}, "HSE06-D3(BJ)": {"highest_filled": -8.57, "lowest_empty": -1.24}}, "dipole_e_Å": -0.13}, "the free molecule": {"bonded_neighbours_Å": {"Cl119": "Si110 2.06"}, "bader_charges_e": {"Cl119": -0.79}, "homo_lumo_gap_eV": {"r²SCAN+rVV10": 7.33, "HSE06-D3(BJ)": 7.61}}, "the bound molecule": {"bonded_neighbours_Å": {"O106": "H107 0.96, Si71 1.61", "H107": "O106 0.96", "Cl119": "Si110 2.08"}, "bader_charges_e": {"O106": -1.46, "H107": 0.62, "Cl119": -0.79, "sum over the atoms from the gas": 0.02}, "gap_eV": {"r²SCAN+rVV10": 5.99, "HSE06-D3(BJ)": 6.83}, "dipole_e_Å": -0.35}}, "vibrations": {"method": "r²SCAN+rVV10, harmonic, with imaginary wavenumbers written as negative", "moving_atoms": "C2H6Cl2Si", "zero_point_energy_less_the_reactants_eV": 0.02, "wavenumbers_per_cm": [3123, 3119, 3117, 3106, 3028, 3021, 1448, 1444, 1436, 1434, 1274, 1267, 856, 831, 814, 759, 702, 694, 520, 454, 238, 224, 221, 205, 201, 173, 168, 68, 58, 43, 38, 33, 18]}, "positions_Å": "Si71 10.32 0.67 14.49; O106 11.29 0.70 15.79; H107 11.27 1.42 16.42; Si110 14.44 1.56 17.30; C111 14.59 2.19 15.57; H112 15.46 1.75 15.09; H113 13.70 1.91 15.00; H114 14.68 3.27 15.55; C115 14.33 -0.27 17.47; H116 13.46 -0.64 16.94; H117 14.24 -0.55 18.52; H118 15.22 -0.74 17.06; Cl119 12.75 2.40 18.17; Cl120 16.05 2.25 18.39"}, "reactions": [{"sort": "exchange of its Cl with the face's O–H", "equation": "O–H* + SiMe₂Cl₂ → O–SiMe₂Cl* + HCl", "reacting_bonds": {"where_the_path's_search_began": "at an OH bonded to one Si, with that group's own hydrogen", "bonds_to_form": ["H107–Cl120", "Si110–O106"], "bonds_to_break": ["O106–H107", "Si110–Cl120"]}, "outcome": "One saddle was found on the path.", "clusters": "A value “on a cluster” is the slab's in ωB97M-V, plus the named method's less ωB97M-V's on C2H10Cl2OSi2, which is cut from each structure around the reacting atoms, with H on its 3 cut bonds. A gas is its own cluster. Those runs are the DFT code's, all-electron and scalar-relativistic, with the functionals in x2c-TZVPPall with added diffuse functions, and with no counterpoise correction. CCSD(T) is on restricted Hartree–Fock orbitals, with a frozen core and frozen natural orbitals, in x2c-TZVPPall, and MP2 adds the step to x2c-QZVPPall with diffuse functions, without extrapolating. Whatever the cluster leaves out, such as most of a molecule's binding by dispersion, stays the hybrid's. As a test of the cut, the change from r²SCAN+rVV10 to ωB97M-V in the barrier differs by 0.01 eV between cluster and slab, or 1% of that value.", "values": [{"quantity": "barrier, from the bound molecule to the highest saddle", "eV": {"r²SCAN+rVV10": 1.12, "HSE06-D3(BJ)": 1.16, "optB88-vdW": 1.14, "rev-vdW-DF2": 1.1, "ωB97M-V": 1.12}, "agreement": "The slab's 5 methods with dispersion span 0.06 eV, or 5% of r²SCAN+rVV10's value."}, {"quantity": "energy of the highest saddle, from the reactants apart", "eV": {"r²SCAN+rVV10": 0.52, "CCSD(T) on a cluster": 0.55, "HSE06-D3(BJ)": 0.44, "optB88-vdW": 0.37, "rev-vdW-DF2": 0.54, "ωB97M-V": 0.48}, "agreement": "The slab's 5 methods with dispersion agree on the sign, and span 0.17 eV, or 33% of r²SCAN+rVV10's value."}, {"quantity": "reaction energy with all the products on the surface, from the reactants apart", "eV": {"r²SCAN+rVV10": -0.73, "CCSD(T) on a cluster": -0.83, "HSE06-D3(BJ)": -0.83, "optB88-vdW": -0.91, "rev-vdW-DF2": -0.68, "ωB97M-V": -0.79}, "agreement": "The slab's 5 methods with dispersion agree on the sign, and span 0.23 eV, or 32% of r²SCAN+rVV10's value."}, {"quantity": "reaction energy with the by-product in the gas, from the reactants apart", "eV": {"r²SCAN+rVV10": -0.42, "CCSD(T) on a cluster": -0.53, "HSE06-D3(BJ)": -0.49, "optB88-vdW": -0.53, "rev-vdW-DF2": -0.4, "ωB97M-V": -0.48}, "agreement": "The slab's 5 methods with dispersion agree on the sign, and span 0.13 eV, or 31% of r²SCAN+rVV10's value."}, {"quantity": "desorption energy of the by-product, which includes the surface's relaxation afterwards, with no barrier searched for", "eV": {"r²SCAN+rVV10": 0.31, "CCSD(T) on a cluster": 0.3, "HSE06-D3(BJ)": 0.33, "optB88-vdW": 0.38, "rev-vdW-DF2": 0.28, "ωB97M-V": 0.31}, "agreement": "The slab's 5 methods with dispersion agree on the sign, and span 0.10 eV, or 32% of r²SCAN+rVV10's value."}], "states": [{"state": "the path's start", "is": "a minimum", "energy_eV": -0.44, "lengths_Å": {"H107–Cl120": 2.33, "Si110–O106": 3.94, "O106–H107": 0.96, "Si110–Cl120": 2.08}, "bonded_neighbours_Å": {"O106": "H107 0.96, Si71 1.61", "H107": "O106 0.96", "Si110": "C111 1.84, C115 1.85, Cl119 2.05, Cl120 2.08", "Cl120": "Si110 2.08"}, "bader_charges_e": {"O106": -1.46, "H107": 0.61, "Si110": 2.96, "Cl120": -0.78, "sum over the atoms from the gas": 0.03}, "gap_eV": {"r²SCAN+rVV10": 6.33, "HSE06-D3(BJ)": 7.17}, "dipole_e_Å": 0.21}, {"state": "the saddle", "is": "a saddle", "energy_eV": 0.52, "lengths_Å": {"H107–Cl120": 2.16, "Si110–O106": 2.03, "O106–H107": 0.98, "Si110–Cl120": 2.24}, "angles_deg": {"O106–H107–Cl120": 111, "Si110–Cl120–H107": 67, "H107–O106–Si110": 102, "Cl120–Si110–O106": 77}, "imaginary_wavenumber_per_cm": 69, "bonded_neighbours_Å": {"O106": "H107 0.98, Si71 1.68, Si110 2.03", "H107": "O106 0.98", "Si110": "C115 1.85, C111 1.87, O106 2.03, Cl119 2.17, Cl120 2.24", "Cl120": "Si110 2.24"}, "bader_charges_e": {"O106": -1.5, "H107": 0.63, "Si110": 2.94, "Cl120": -0.77}, "gap_eV": {"r²SCAN+rVV10": 5.41, "HSE06-D3(BJ)": 6.22}, "dipole_e_Å": -0.25}, {"state": "the path's end", "is": "a minimum", "energy_eV": -0.73, "lengths_Å": {"H107–Cl120": 1.29, "Si110–O106": 1.65, "O106–H107": 1.99, "Si110–Cl120": 3.83}, "bonded_neighbours_Å": {"O106": "Si71 1.62, Si110 1.65", "H107": "Cl120 1.29", "Si110": "O106 1.65, C111 1.84, C115 1.84, Cl119 2.07", "Cl120": "H107 1.29"}, "bader_charges_e": {"O106": -1.68, "H107": 0.34, "Si110": 3.06, "Cl120": -0.35}, "gap_eV": {"r²SCAN+rVV10": 6.17, "HSE06-D3(BJ)": 7.03}, "dipole_e_Å": -0.04}, {"state": "the surface after the step", "is": "a minimum", "lengths_Å": {"Si110–O106": 1.63}, "bonded_neighbours_Å": {"O106": "Si71 1.61, Si110 1.63", "Si110": "O106 1.63, C111 1.84, C115 1.85, Cl119 2.08"}, "bader_charges_e": {"O106": -1.69, "Si110": 3.07}, "gap_eV": {"r²SCAN+rVV10": 6.02, "HSE06-D3(BJ)": 6.86}, "band_edges_from_the_vacuum_eV": {"r²SCAN+rVV10": {"highest_filled": -7.4, "lowest_empty": -1.38}, "HSE06-D3(BJ)": {"highest_filled": -8.05, "lowest_empty": -1.18}}, "dipole_e_Å": -0.11}, {"state": "the leaving gas", "is": "a molecule of HCl", "lengths_Å": {"H107–Cl120": 1.28}, "bonded_neighbours_Å": {"H107": "Cl120 1.28", "Cl120": "H107 1.28"}, "bader_charges_e": {"H107": 0.29, "Cl120": -0.29}, "homo_lumo_gap_eV": {"r²SCAN+rVV10": 7.77, "HSE06-D3(BJ)": 8.29}}], "vibrations_at_its_top": {"method": "r²SCAN+rVV10, harmonic, with imaginary wavenumbers written as negative", "moving_atoms": "C2H7Cl2OSi", "zero_point_energy_less_the_reactants_eV": 0.03, "wavenumbers_per_cm": [3530, 3123, 3122, 3116, 3116, 3030, 3026, 1453, 1447, 1440, 1437, 1277, 1267, 1117, 852, 850, 799, 795, 705, 684, 651, 563, 427, 406, 327, 298, 292, 246, 214, 207, 173, 137, 108, 78, 64, 40, 31, 27, -74]}, "positions_Å": {"the saddle": "Si71 10.30 0.68 14.46; O106 11.39 1.01 15.70; H107 12.16 1.55 15.41; Si110 12.09 0.11 17.37; C111 13.03 -1.32 18.13; H112 13.94 -0.96 18.60; H113 12.40 -1.83 18.86; H114 13.32 -2.04 17.36; C115 11.61 1.44 18.58; H116 11.02 1.00 19.38; H117 11.02 2.22 18.10; H118 12.50 1.90 19.01; Cl119 10.27 -1.03 17.08; Cl120 13.95 0.94 16.44", "the surface after the step": "Si71 10.31 0.71 14.49; O106 11.21 0.90 15.80; Si110 11.47 0.40 17.33; C111 12.18 -1.31 17.33; H112 13.16 -1.31 16.84; H113 12.30 -1.69 18.34; H114 11.53 -2.00 16.78; C115 12.51 1.66 18.18; H116 12.69 1.39 19.22; H117 12.03 2.64 18.16; H118 13.48 1.75 17.68; Cl119 9.63 0.32 18.28"}}], "rates": {"about": "Rates are by transition-state theory, from each named method's energies on r²SCAN+rVV10's structures, with a value for each temperature. The spread is the range of the methods' logarithms. rev-vdW-DF2 and optB88-vdW are close kin, so their agreement shows little. Gases are ideal, with their translation, rigid rotation, symmetry number and spin. Calculated vibrations are r²SCAN+rVV10's harmonic ones, of the whole molecule and of the surface's light atoms that it engages. A small imaginary one counts as real, and any under 50 cm⁻¹ is raised to that. Every site is taken to cover 0.2 nm², to match the calculated one, to ignore its neighbours and to trap each molecule that strikes it while it's empty. Desorption follows from that by detailed balance. “At once” marks a constant over kT/h, about 10¹³ s⁻¹, where this theory fails and no spread is given. A reaction's rate is how fast an unreacted site is converted for good, if that were its only reaction. A product can fall back until its by-product leaves, or until a further step uses it up, which is assumed to take a second. Only the time that a site spends unreacted is counted, so a rate can exceed that step's. The rate includes the wait for a molecule, so it can't exceed the collisions, and methods that all reach that limit may still differ on the barrier. Tunnelling, other conformers and a weakly bound molecule's free gliding are left out, so the spread isn't the whole error. These are single steps on an ideal face, and not rates of growth.", "celsius": [150, 250, 350, 450], "gas_pressure_Pa": 10, "log10_collisions_with_a_site_per_second": [4.4, 4.3, 4.3, 4.2], "the_whole_molecule": {"vibrations": "calculated", "entropy_of_adsorption_J_per_mol_K_at_250_C_and_1_bar": -159, "desorption": {"log10_prefactor_per_second_at_250_C": 16.4, "arrhenius_activation_energy_eV_at_250_C": {"r²SCAN+rVV10": 0.48, "rev-vdW-DF2": 0.46, "optB88-vdW": 0.66, "HSE06-D3(BJ)": 0.6, "ωB97M-V": 0.53}, "log10_rate_constant_per_second": {"r²SCAN+rVV10": [10.6, 11.7, 12.5, 13.0], "rev-vdW-DF2": [10.9, 12.0, 12.7, 13.1], "optB88-vdW": [8.5, 10.1, 11.1, 11.8], "HSE06-D3(BJ)": [9.2, 10.6, 11.5, 12.1], "ωB97M-V": [10.1, 11.3, 12.1, 12.6], "spread": [2.4, 1.9, 1.6, 1.3]}}, "log10_share_of_sites_taken_if_it_did_not_react": {"r²SCAN+rVV10": [-6.3, -7.4, -8.2, -8.7], "rev-vdW-DF2": [-6.6, -7.7, -8.4, -8.9], "optB88-vdW": [-4.2, -5.7, -6.8, -7.5], "HSE06-D3(BJ)": [-4.8, -6.3, -7.2, -7.9], "ωB97M-V": [-5.7, -7.0, -7.8, -8.4], "spread": [2.4, 2.0, 1.6, 1.4]}}, "reactions": [{"equation": "O–H* + SiMe₂Cl₂ → O–SiMe₂Cl* + HCl", "vibrations": "calculated", "over_its_transition_state_from_the_bound_molecule": {"log10_prefactor_per_second_at_250_C": 11.6, "arrhenius_activation_energy_eV_at_250_C": {"r²SCAN+rVV10": 1.11, "rev-vdW-DF2": 1.1, "optB88-vdW": 1.13, "HSE06-D3(BJ)": 1.16, "ωB97M-V": 1.12}, "log10_rate_constant_per_second": {"r²SCAN+rVV10": [-1.6, 0.9, 2.6, 3.9], "rev-vdW-DF2": [-1.5, 1.0, 2.7, 3.9], "optB88-vdW": [-1.9, 0.7, 2.5, 3.7], "HSE06-D3(BJ)": [-2.1, 0.5, 2.3, 3.6], "ωB97M-V": [-1.7, 0.8, 2.5, 3.8], "spread": [0.6, 0.5, 0.4, 0.3]}}, "log10_reverse_rate_constant_per_second": {"r²SCAN+rVV10": [-4.2, -1.1, 0.9, 2.4], "rev-vdW-DF2": [-3.7, -0.7, 1.2, 2.7], "optB88-vdW": [-4.4, -1.3, 0.7, 2.2], "HSE06-D3(BJ)": [-4.3, -1.3, 0.8, 2.3], "ωB97M-V": [-4.4, -1.3, 0.7, 2.2], "spread": [0.7, 0.6, 0.5, 0.5]}, "desorption_of_its_by_product": {"log10_prefactor_per_second_at_250_C": 14.6, "arrhenius_activation_energy_eV_at_250_C": {"r²SCAN+rVV10": 0.23, "rev-vdW-DF2": 0.2, "optB88-vdW": 0.29, "HSE06-D3(BJ)": 0.25, "ωB97M-V": 0.22}, "log10_rate_constant_per_second": {"r²SCAN+rVV10": [11.9, 12.4, 12.8, 13.0], "rev-vdW-DF2": [12.2, 12.7, 13.0, "at once"], "optB88-vdW": [11.1, 11.8, 12.3, 12.6], "HSE06-D3(BJ)": [11.7, 12.2, 12.6, 12.9], "ωB97M-V": [11.9, 12.5, 12.8, 13.0], "spread": [1.1, 0.9, 0.7, null]}}, "log10_chance_that_a_colliding_molecule_reacts_before_it_leaves": {"r²SCAN+rVV10": [-12.2, -10.8, -9.8, -9.1], "rev-vdW-DF2": [-12.4, -11.0, -10.0, -9.2], "optB88-vdW": [-10.4, -9.4, -8.6, -8.0], "HSE06-D3(BJ)": [-11.3, -10.1, -9.2, -8.6], "ωB97M-V": [-11.8, -10.5, -9.5, -8.8], "spread": [2.0, 1.6, 1.4, 1.2]}, "log10_rate_per_site_per_second": {"r²SCAN+rVV10": [-7.9, -6.5, -5.6, -4.9], "rev-vdW-DF2": [-8.1, -6.7, -5.7, -5.0], "optB88-vdW": [-6.1, -5.0, -4.3, -3.8], "HSE06-D3(BJ)": [-7.0, -5.8, -5.0, -4.3], "ωB97M-V": [-7.4, -6.2, -5.3, -4.6], "spread": [2.0, 1.7, 1.4, 1.2]}}]}, "run_times": ["placing of the adsorbate's starts, by geometry alone: 4 s on 4 vCPUs (AMD EPYC).", "relaxations with a learned potential, and not DFT, 2 runs (120 atoms): 1 to 42 s each on one shared H100.", "anneals by molecular dynamics, and relaxations with a learned potential, and not DFT, 2 runs (118 to 120 atoms): 40 to 57 s each on one shared H100.", "search for poses with the learned potential PET-MAD-S 1.6.0 and D3 (120 atoms): 1,554 s on 16 vCPUs (AMD EPYC).", "r²SCAN+rVV10 relaxation, with the learned potential PET-MAD choosing the steps, 10 runs (109 to 120 atoms): 37 to 247 s each on 16 vCPUs (AMD EPYC, Intel Xeon).", "r²SCAN+rVV10 single point, with a search for lower electronic states, 8 runs (109 to 120 atoms): 43 to 154 s each on 16 vCPUs (AMD EPYC, Intel Xeon).", "r²SCAN+rVV10 relaxation of a molecule in the DFT code, with the learned potential PET-MAD choosing the steps, 2 runs (2 to 11 atoms): 18 to 82 s each on 8 vCPUs (AMD EPYC, Intel Xeon).", "r²SCAN+rVV10 single point of a molecule in the DFT code, with a search for lower electronic states, 2 runs (2 to 11 atoms): 16 to 90 s each on 8 vCPUs (AMD EPYC, Intel Xeon).", "search for the step's paths with the learned potential PET-MAD and D3(BJ) (120 atoms): 2,908 s on 16 vCPUs (AMD EPYC).", "first guesses at the step's saddles with the learned potential PET-MAD and D3(BJ) (120 atoms): 472 s on 16 vCPUs (AMD EPYC).", "searches for saddles and their ends with a learned potential, and not DFT, 3 runs (120 atoms): 32 to 192 s each on one shared H100.", "turning groups about their bonds, with no energies: 2 s on 4 vCPUs (Intel Xeon).", "checks of the proposed structures with the learned potential PET-MAD and D3(BJ) (120 atoms): 142 s on 8 vCPUs (Intel Xeon).", "r²SCAN+rVV10 search for saddles and their ends in the DFT code, with the learned potential PET-MAD choosing the steps (120 atoms): 1,360 s on 32 vCPUs (Intel Xeon).", "rev-vdW-DF2 single point of a molecule in the DFT code, with a search for lower electronic states, 2 runs (2 to 11 atoms): 13 to 21 s each on 8 vCPUs (AMD EPYC).", "optB88-vdW single point of a molecule in the DFT code, with a search for lower electronic states, 2 runs (2 to 11 atoms): 13 to 23 s each on 8 vCPUs (AMD EPYC).", "HSE06-D3(BJ) single point of a molecule in the DFT code, with a search for lower electronic states, 2 runs (2 to 11 atoms): 13 to 30 s each on 8 vCPUs (AMD EPYC).", "ωB97M-V single point of a molecule in the DFT code, with a search for lower electronic states, 2 runs (2 to 11 atoms): 33 to 105 s each on 8 vCPUs (AMD EPYC).", "rev-vdW-DF2 single point, with a search for lower electronic states, 2 runs (109 to 120 atoms): 36 to 256 s each on 16 vCPUs (AMD EPYC, Intel Xeon).", "optB88-vdW single point, with a search for lower electronic states, 2 runs (109 to 120 atoms): 33 to 40 s each on 16 vCPUs (AMD EPYC).", "HSE06-D3(BJ) single point, with a search for lower electronic states (109 atoms): 15 s on one H200.", "ωB97M-V single point, with a search for lower electronic states (109 atoms): 31 s on one H200.", "rev-vdW-DF2 single points on 4 structures in the DFT code, with a search for lower electronic states (120 atoms): 152 s on 16 vCPUs (AMD EPYC).", "optB88-vdW single points on 4 structures in the DFT code, with a search for lower electronic states (120 atoms): 191 s on 16 vCPUs (AMD EPYC).", "HSE06-D3(BJ) single points on 4 structures in the DFT code, with a search for lower electronic states (120 atoms): 684 s on 16 vCPUs (AMD EPYC).", "ωB97M-V single points on 4 structures in the DFT code, with a search for lower electronic states (120 atoms): 3,927 s on 16 vCPUs (Intel Xeon).", "r²SCAN+rVV10 force constants by finite differences in the DFT code, 5 runs (109 to 120 atoms): 136 to 1,944 s each on 16 vCPUs (AMD EPYC, Intel Xeon).", "r²SCAN+rVV10 force constants by finite differences in the DFT code, 2 runs (2 to 11 atoms): 72 to 346 s each on 8 vCPUs (AMD EPYC, Intel Xeon).", "HSE06-D3(BJ) single point, with a search for lower electronic states (120 atoms): 335 s on 16 vCPUs (Intel Xeon).", "ωB97M-V single point, with a search for lower electronic states (120 atoms): 636 s on 16 vCPUs (Intel Xeon).", "single points of a molecule or a capped cluster in HSE06-D3(BJ), ωB97M-V, r²SCAN+rVV10, in a triple-zeta basis, in the DFT code, 7 runs (2 to 17 atoms): 4 to 22 s each on 8 vCPUs (AMD EPYC, Intel Xeon).", "CCSD(T) of a molecule or a capped cluster in a triple-zeta basis, with MP2 in a quadruple-zeta one, in the DFT code, 3 runs (2 to 11 atoms): 6 to 155 s each on 8 vCPUs (AMD EPYC, Intel Xeon).", "CCSD(T) of a molecule or a capped cluster in a triple-zeta basis, with MP2 in a quadruple-zeta one, in the DFT code, 4 runs (15 to 17 atoms): 45 to 92 s each on 16 vCPUs (AMD EPYC, Intel Xeon)."]}